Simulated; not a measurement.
{"material": "Ir(001) on HfO₂(100) (polar orthorhombic hafnia structure)", "family": "metal films on oxides and halides", "design": {"metal": "Ir(001)", "substrate": "o-HfO2(100)"}, "interface": "Ir(001) on HfO₂(100) (polar orthorhombic hafnia structure)", "metal_structure": "fcc", "model": "A clean film on a clean face, at 0 K. It is strained to a common cell with at least six of its atoms to a layer, and never to a smaller one or a multiple of that, even where the two lattices match, so it usually meets the face at many different sites. The work of adhesion is the work to part them, or twice the metal's surface energy if that is less. The contact angle follows from it by the Young–Dupré equation.", "method": "r²SCAN+rVV10 with PAW at 450 eV, in the DFT code. The learned potential PET-MAD searched for the face's reconstruction and the film's placing, and DFT relaxed the lowest that it found, with the ceramic's lower half held and the film's outer layers rigid. There is no dipole correction. Each material's crystal and surface energy, and an insulator's band edges, were calculated once beforehand, and aren't among this design's timed runs.", "check_against_measurements": {"summary": "The work of adhesion was compared with published wetting, mostly read at second hand (Harding 1970, Ogino 1973, Li 1992, Gladkikh 2015, and others). Nearly all is of liquid drops, whose works were divided by 0.78, the median ratio of the liquids' measured tensions to the calculated surface energies. On 46 pairs, changes were 0.73 J/m² off, against 0.84 for predicting none, but changes of substrate alone were no better than predicting none, and Fe, Co and Ni on silica came out about 1 J/m² too low. So the least change is supported only for a change of metal. A single contact angle, fitted to all pairs, does better, at 0.60. Pairs that reacted in the laboratory were left out, though some are allowed here, such as Ti on MgO. The angle was not scored, and the height and the barrier are unchecked. Three pairs that were found later, on Y₂O₃ and BaTiO₃, were missed by 0.4 to 0.6 J/m², and leave those figures nearly as they are. Only 16 of the listed crystals were compared, so the rest are unchecked, as are films of Sb, Bi and compounds.", "properties": {"work of adhesion": {"bar": "missed, with an error in a change of 0.73 J/m² where at most 0.45 was allowed, and 73% of signs right where 80% were needed", "least_change_taken_as_resolved": "0.8 J/m²"}}, "failed": {"a work of adhesion's change between two substrates": "an error in a change of 0.68 J/m², against a bar of 0.45 and 0.60 for predicting no change"}}, "known_limit": "The work to part is the strained film's, while the metal's surface energy is the unstrained one. The contact angle, the cap on the work of adhesion and any interface energy therefore mix the two, and may be biased where the strain changes the film's area by over 5%, as it does in this cell. The size of that bias wasn't calculated.", "work_of_adhesion_J_per_m2": 1.97, "work_to_part_J_per_m2": 1.97, "work_to_part_before_sides_relax_J_per_m2": 2.69, "work_to_part_by_PET_MAD_J_per_m2": 1.13, "given_back_as_sides_relax_J_per_m2": {"film": 0.14, "ceramic": 0.59}, "contact_angle_degrees": 116, "metal_surface_energy_J_per_m2": 3.55, "ceramic_surface_energy_mean_of_both_faces_J_per_m2": 1.98, "first_layer_above_highest_ceramic_atom_angstrom": 1.53, "first_layer_to_nearest_ceramic_atom": {"Ir–O": {"least_angstrom": 1.94, "mean_angstrom": 2.29, "film_atoms": 13, "film_atoms_near_the_least": 10, "near_means_within_angstrom": 0.35}, "Ir–Hf": {"least_angstrom": 2.68, "mean_angstrom": 3.02, "film_atoms": 13, "film_atoms_near_the_least": 7, "near_means_within_angstrom": 0.35}}, "in_the_top_angstrom_of_a_cell_of_the_bare_face": "2 O and 1 Hf", "area_angstrom2": 101.3, "film_principal_strains": [0.0321, 0.0266], "angle_as_laid_between_film_shortest_in_plane_bond_and_face_shortest_repeat_degrees": 33.5, "k_mesh": [3, 3, 1], "electron_barrier_with_HSE06_edges_eV": 2.62, "ceramic_HSE06_gap_on_its_mesh_eV": 6.14, "barrier_range_over_the_middle_atoms_eV": 0.39, "barrier_definition": "The bulk's HSE06 conduction edge, lined up on the electrostatic potential at the slab's middle atoms, less the slab's r²SCAN+rVV10 Fermi level. The range is the span of those atoms' line-ups. That span is between single sites of a thin, relaxed slab, and isn't the mean's error. In 173 test designs the innermost atoms alone moved the mean by at most about 0.25 eV.", "bulk_HSE06_and_r2SCAN_edges_seconds_on_16_CPUs": 103, "crystals": ["HfO₂ is indexed in Pca21, with a = 5.230 Å, b = 5.018 Å, c = 5.045 Å, as DFT relaxed it. It started from the Materials Project's entry mp-685097, which PET-MAD relaxed first."], "structure_relaxed_by_PET_MAD": {"cell_angstrom": [[10.036, 0.0, 0.0], [0.0, 10.09, 0.0], [0.0, 0.0, 28.312]], "elements": ["O", "O", "O", "O", "O", "O", "O", "O", "Hf", "Hf", "Hf", "Hf", "Hf", "Hf", "Hf", "Hf", "O", "O", "O", "O", "O", "O", "O", "O", "O", "O", "O", "O", "O", "O", "O", "O", "Hf", "Hf", "Hf", "Hf", "Hf", "Hf", "Hf", "Hf", "O", "O", "O", "O", "O", "O", "O", "O", "O", "O", "O", "O", "O", "O", "O", "O", "Hf", "Hf", "Hf", "Hf", "Hf", "Hf", "Hf", "Hf", "O", "O", "O", "O", "O", "O", "O", "O", "O", "O", "O", "O", "O", "O", "O", "O", "Hf", "Hf", "Hf", "Hf", "Hf", "Hf", "Hf", "Hf", "O", "O", "O", "O", "O", "O", "O", "O", "Ir", "Ir", "Ir", "Ir", "Ir", "Ir", "Ir", "Ir", "Ir", "Ir", "Ir", "Ir", "Ir", "Ir", "Ir", "Ir", "Ir", "Ir", "Ir", "Ir", "Ir", "Ir", "Ir", "Ir", "Ir", "Ir", "Ir", "Ir", "Ir", "Ir", "Ir", "Ir", "Ir", "Ir", "Ir", "Ir", "Ir", "Ir", "Ir", "Ir", "Ir", "Ir", "Ir", "Ir", "Ir", "Ir", "Ir", "Ir", "Ir", "Ir", "Ir", "Ir"], "positions_angstrom": [[5.047, 1.264, 5.5], [5.047, 6.309, 5.5], [0.029, 1.264, 5.5], [0.029, 6.309, 5.5], [2.472, 3.974, 5.725], [2.472, 9.019, 5.725], [7.49, 3.974, 5.725], [7.49, 9.019, 5.725], [1.206, 2.541, 6.446], [1.206, 7.586, 6.446], [6.223, 2.541, 6.446], [6.223, 7.586, 6.446], [3.811, 5.145, 6.627], [3.811, 0.1, 6.627], [8.829, 5.145, 6.627], [8.829, 0.1, 6.627], [2.745, 1.667, 7.285], [2.745, 6.712, 7.285], [7.763, 1.667, 7.285], [7.763, 6.712, 7.285], [0.121, 3.818, 7.59], [0.121, 8.863, 7.59], [5.139, 3.818, 7.59], [5.139, 8.863, 7.59], [0.131, 1.307, 8.073], [0.131, 6.352, 8.073], [5.148, 1.307, 8.073], [5.148, 6.352, 8.073], [2.789, 4.288, 8.456], [2.789, 9.333, 8.456], [7.807, 4.288, 8.456], [7.807, 9.333, 8.456], [3.814, 2.564, 9.026], [3.814, 7.609, 9.026], [8.832, 2.564, 9.026], [8.832, 7.609, 9.026], [1.154, 5.08, 9.335], [1.154, 0.035, 9.335], [6.172, 5.08, 9.335], [6.172, 0.035, 9.335], [2.147, 1.83, 9.875], [2.147, 6.874, 9.875], [7.165, 1.83, 9.875], [7.165, 6.874, 9.875], [4.814, 3.781, 10.414], [4.814, 8.826, 10.414], [9.832, 3.781, 10.414], [9.832, 8.826, 10.414], [4.814, 1.258, 10.576], [4.814, 6.303, 10.576], [9.832, 1.258, 10.576], [9.832, 6.303, 10.576], [2.165, 4.327, 11.116], [2.167, 9.376, 11.149], [7.167, 4.317, 11.08], [7.18, 9.349, 11.104], [1.166, 2.541, 11.616], [1.158, 7.584, 11.624], [6.177, 2.549, 11.636], [6.148, 7.596, 11.636], [3.841, 5.056, 11.958], [3.844, 0.043, 11.968], [8.826, 5.076, 11.92], [8.848, 0.006, 11.938], [2.812, 1.778, 12.585], [2.757, 6.8, 12.607], [7.805, 1.714, 12.508], [7.732, 6.758, 12.612], [0.134, 3.822, 12.89], [0.17, 8.852, 12.99], [5.128, 3.754, 12.974], [5.102, 8.828, 12.966], [0.137, 1.276, 13.3], [0.103, 6.339, 13.266], [5.185, 1.246, 13.431], [5.106, 6.286, 13.323], [2.853, 4.281, 13.763], [2.876, 9.386, 13.847], [7.688, 4.115, 13.611], [7.772, 9.246, 13.697], [3.845, 2.554, 14.353], [3.772, 7.626, 14.36], [8.806, 2.568, 14.202], [8.857, 7.675, 14.288], [1.212, 5.1, 14.444], [1.222, 0.094, 14.567], [6.24, 5.12, 14.517], [6.18, -0.103, 14.681], [2.102, 1.878, 15.136], [2.062, 6.794, 15.176], [7.612, 1.35, 15.221], [7.803, 6.205, 15.196], [4.963, 3.902, 15.56], [5.555, 8.097, 15.277], [-0.088, 3.856, 15.292], [-0.074, 8.941, 15.568], [16.148, 3.23, 17.201], [9.94, 4.004, 17.25], [7.604, 5.606, 17.142], [13.788, 4.775, 17.162], [11.526, 6.323, 17.108], [9.16, 7.856, 17.209], [6.852, 9.458, 17.326], [15.259, 7.126, 17.053], [13.063, 8.701, 17.252], [10.761, 10.242, 17.241], [8.38, 1.678, 17.139], [14.63, 10.975, 17.146], [12.305, 2.412, 17.136], [6.438, 1.355, 19.03], [10.288, 2.058, 18.999], [7.992, 3.668, 18.984], [14.162, 2.836, 19.028], [11.908, 4.371, 18.97], [9.639, 5.967, 18.997], [7.305, 7.503, 19.027], [15.769, 5.258, 18.982], [13.477, 6.696, 18.985], [11.145, 8.26, 19.043], [8.774, 9.861, 19.045], [14.958, 9.061, 19.058], [12.634, 10.62, 19.023], [16.129, 3.241, 20.895], [9.953, 4.017, 20.895], [7.637, 5.57, 20.895], [13.813, 4.794, 20.895], [11.497, 6.346, 20.895], [9.181, 7.898, 20.895], [6.865, 9.45, 20.895], [15.357, 7.122, 20.895], [13.041, 8.674, 20.895], [10.725, 10.226, 20.895], [8.409, 1.689, 20.895], [14.585, 11.003, 20.895], [12.269, 2.465, 20.895], [6.479, 1.301, 22.812], [10.339, 2.077, 22.812], [8.023, 3.629, 22.812], [14.199, 2.853, 22.812], [11.883, 4.406, 22.812], [9.567, 5.958, 22.812], [7.251, 7.51, 22.812], [15.743, 5.182, 22.812], [13.427, 6.734, 22.812], [11.111, 8.286, 22.812], [8.795, 9.838, 22.812], [14.971, 9.062, 22.812], [12.655, 10.614, 22.812]]}, "structure_relaxed_by_DFT": {"cell_angstrom": [[10.036, 0.0, 0.0], [0.0, 10.09, 0.0], [0.0, 0.0, 28.312]], "elements": ["O", "O", "O", "O", "O", "O", "O", "O", "Hf", "Hf", "Hf", "Hf", "Hf", "Hf", "Hf", "Hf", "O", "O", "O", "O", "O", "O", "O", "O", "O", "O", "O", "O", "O", "O", "O", "O", "Hf", "Hf", "Hf", "Hf", "Hf", "Hf", "Hf", "Hf", "O", "O", "O", "O", "O", "O", "O", "O", "O", "O", "O", "O", "O", "O", "O", "O", "Hf", "Hf", "Hf", "Hf", "Hf", "Hf", "Hf", "Hf", "O", "O", "O", "O", "O", "O", "O", "O", "O", "O", "O", "O", "O", "O", "O", "O", "Hf", "Hf", "Hf", "Hf", "Hf", "Hf", "Hf", "Hf", "O", "O", "O", "O", "O", "O", "O", "O", "Ir", "Ir", "Ir", "Ir", "Ir", "Ir", "Ir", "Ir", "Ir", "Ir", "Ir", "Ir", "Ir", "Ir", "Ir", "Ir", "Ir", "Ir", "Ir", "Ir", "Ir", "Ir", "Ir", "Ir", "Ir", "Ir", "Ir", "Ir", "Ir", "Ir", "Ir", "Ir", "Ir", "Ir", "Ir", "Ir", "Ir", "Ir", "Ir", "Ir", "Ir", "Ir", "Ir", "Ir", "Ir", "Ir", "Ir", "Ir", "Ir", "Ir", "Ir", "Ir"], "positions_angstrom": [[5.047, 1.264, 5.5], [5.047, 6.309, 5.5], [0.029, 1.264, 5.5], [0.029, 6.309, 5.5], [2.472, 3.974, 5.725], [2.472, 9.019, 5.725], [7.49, 3.974, 5.725], [7.49, 9.019, 5.725], [1.206, 2.541, 6.446], [1.206, 7.586, 6.446], [6.223, 2.541, 6.446], [6.223, 7.586, 6.446], [3.811, 5.145, 6.627], [3.811, 0.1, 6.627], [8.829, 5.145, 6.627], [8.829, 0.1, 6.627], [2.745, 1.667, 7.285], [2.745, 6.712, 7.285], [7.763, 1.667, 7.285], [7.763, 6.712, 7.285], [0.121, 3.818, 7.59], [0.121, 8.863, 7.59], [5.139, 3.818, 7.59], [5.139, 8.863, 7.59], [0.131, 1.307, 8.073], [0.131, 6.352, 8.073], [5.148, 1.307, 8.073], [5.148, 6.352, 8.073], [2.789, 4.288, 8.456], [2.789, 9.333, 8.456], [7.807, 4.288, 8.456], [7.807, 9.333, 8.456], [3.814, 2.564, 9.026], [3.814, 7.609, 9.026], [8.832, 2.564, 9.026], [8.832, 7.609, 9.026], [1.154, 5.08, 9.335], [1.154, 0.035, 9.335], [6.172, 5.08, 9.335], [6.172, 0.035, 9.335], [2.147, 1.83, 9.875], [2.147, 6.874, 9.875], [7.165, 1.83, 9.875], [7.165, 6.874, 9.875], [4.814, 3.781, 10.414], [4.814, 8.826, 10.414], [9.832, 3.781, 10.414], [9.832, 8.826, 10.414], [4.814, 1.258, 10.576], [4.814, 6.303, 10.576], [9.832, 1.258, 10.576], [9.832, 6.303, 10.576], [2.166, 4.344, 11.101], [2.163, 9.383, 11.13], [7.16, 4.338, 11.068], [7.172, 9.367, 11.088], [1.159, 2.538, 11.632], [1.155, 7.576, 11.643], [6.183, 2.546, 11.66], [6.153, 7.593, 11.652], [3.842, 5.057, 11.974], [3.843, 0.047, 11.966], [8.821, 5.084, 11.945], [8.844, 0.011, 11.954], [2.82, 1.794, 12.55], [2.767, 6.807, 12.601], [7.837, 1.746, 12.474], [7.768, 6.802, 12.573], [0.164, 3.842, 12.871], [0.205, 8.869, 12.984], [5.154, 3.777, 12.976], [5.137, 8.855, 12.949], [0.14, 1.285, 13.263], [0.107, 6.36, 13.254], [5.192, 1.278, 13.362], [5.13, 6.316, 13.31], [2.886, 4.296, 13.748], [2.922, 9.417, 13.816], [7.704, 4.12, 13.585], [7.812, 9.28, 13.678], [3.838, 2.544, 14.367], [3.821, 7.668, 14.384], [8.855, 2.601, 14.21], [8.875, 7.702, 14.313], [1.268, 5.16, 14.427], [1.248, 0.091, 14.517], [6.226, 5.096, 14.5], [6.194, -0.057, 14.622], [2.03, 1.94, 15.028], [2.038, 6.903, 15.117], [7.552, 1.428, 15.125], [7.776, 6.208, 15.118], [4.907, 3.929, 15.551], [5.632, 8.149, 15.264], [-0.094, 3.965, 15.235], [-0.059, 8.99, 15.561], [16.147, 3.19, 17.09], [9.909, 3.996, 17.172], [7.57, 5.578, 17.055], [13.706, 4.794, 17.058], [11.464, 6.291, 17.043], [9.101, 7.831, 17.128], [6.839, 9.457, 17.226], [15.194, 7.057, 16.971], [13.038, 8.702, 17.146], [10.736, 10.266, 17.14], [8.366, 1.66, 17.042], [14.603, 10.979, 17.055], [12.295, 2.408, 17.034], [6.416, 1.333, 18.91], [10.263, 2.058, 18.896], [7.961, 3.655, 18.888], [14.136, 2.835, 18.907], [11.874, 4.362, 18.879], [9.592, 5.963, 18.9], [7.249, 7.485, 18.916], [15.729, 5.219, 18.876], [13.436, 6.715, 18.887], [11.1, 8.262, 18.924], [8.753, 9.852, 18.938], [14.92, 9.056, 18.928], [12.616, 10.615, 18.899], [16.097, 3.23, 20.786], [9.921, 4.006, 20.786], [7.605, 5.558, 20.786], [13.781, 4.782, 20.786], [11.465, 6.334, 20.786], [9.149, 7.887, 20.786], [6.833, 9.439, 20.786], [15.325, 7.11, 20.786], [13.009, 8.663, 20.786], [10.693, 10.215, 20.786], [8.377, 1.678, 20.786], [14.553, 10.991, 20.786], [12.237, 2.454, 20.786], [6.447, 1.29, 22.703], [10.307, 2.066, 22.703], [7.991, 3.618, 22.703], [14.167, 2.842, 22.703], [11.851, 4.394, 22.703], [9.535, 5.946, 22.703], [7.219, 7.499, 22.703], [15.711, 5.17, 22.703], [13.395, 6.722, 22.703], [11.079, 8.275, 22.703], [8.763, 9.827, 22.703], [14.939, 9.051, 22.703], [12.623, 10.603, 22.703]]}, "run_times": ["search of a film's placings with PET-MAD (148 atoms): 96 s on 16 vCPUs (Intel Xeon).", "r²SCAN+rVV10 relaxation of a slab, 5 runs (52 to 148 atoms): 66 to 849 s each on 16 vCPUs (AMD EPYC, Intel Xeon).", "r²SCAN+rVV10 levels of a slab (148 atoms): 237 s on 16 vCPUs (AMD EPYC)."]}